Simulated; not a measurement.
{"formula": "GeS", "space_group": "Pnma", "property": "point defect", "of": {"defect": "N on S's site"}, "method": {"name": "r²SCAN+rVV10 supercell at one k-point, searched from several starting structures in PBEsol, corrected for its size, and set against HSE06's band edges", "program": "VASP 6.6.1, with our DFT code for the band edges and the permittivity, and pydefect 0.10.1 for the correction", "known_error": "Twenty-four acceptors' levels were 0.26 eV from measured ones on average, and mostly too deep; formation energies were 0.5 eV off for Schottky and Frenkel pairs, nearly all in halides, and a like calculation of neutral oxygen vacancies was 0.8 eV off."}, "notes": ["Charges from +1 to −1 were calculated, in a supercell of 48 atoms whose images lie 9.6 Å apart. There, at one mean-value k-point, away from Γ, VASP relaxed six defect structures with PBEsol, and then, with r²SCAN+rVV10, the best at each charge that the defect held. A relaxation stops, often at its first step in the second functional, once it is predicted to gain under 4 meV more in the first or 8 meV in the second, and that gain is counted. One that runs out of steps may have up to 50 meV left. The size correction (after Kumagai and Oba) uses a static permittivity of 16 to 20 by axis.", "N₂ is taken as no richer than at 1000 K and 1 bar, and all else is at 0 K.", "The remaining notes are on the crystal's structure and ground state.", "The gap in r²SCAN+rVV10 is typically 20 to 30% too narrow, by our tests."], "caution": "Some of these results are doubtful; see the notes after them.", "values": {"host_band_gap_eV": 1.69, "stable_charges": [0, -1], "transition_levels": [{"charges": "0/-1", "above_valence_band_eV": 0.27, "below_conduction_band_eV": 1.42}], "formation_energy_with_fermi_level_at_valence_band_top_eV": {"+1": 2.62, "0": 2.27, "-1": 2.53}, "formation_energy_with_fermi_level_in_mid_gap_eV": 1.69, "growth_for_these_energies": {"favours_the_defect": "most", "chemical_potentials_from_elements_at_0_K_eV": {"N": -1.03, "S": -0.6}, "in_equilibrium_with": ["the phases into which the crystal would decompose, in its place", "elemental Ge", "N₂ gas at 1000 K and 1 bar"]}, "unpaired_electrons": {"0": 1, "-1": 0}, "capture_of_a_carrier": {"charge_before": 0, "captures": "electron", "zero_phonon_line_eV": 1.42, "relaxation_energy_eV": 0.21, "mean_phonon_energy_meV": 37, "huang_rhys_factor": 5.7, "classical_barrier_to_nonradiative_capture_eV": 1.77, "emission_peak_if_radiative_eV": 1.22, "emission_width_at_300_K_eV": 0.26}}, "structure": {"cell": {"a": 10.573, "b": 3.605, "c": 4.424}, "sites": [["Ge", "4c", 0.1244, 0.25, 0.1302], ["S", "4c", 0.3476, 0.25, 0.9902]], "relaxed_in": "r²SCAN+rVV10", "starting_structure": "a measured one from the Crystallography Open Database"}, "ground_state": {"method": "r²SCAN+rVV10", "program": "our DFT code", "energy_above_hull_meV_per_atom": 20, "magnetic_order": "none"}, "notes_on_the_results": {"notes": ["Aligned by the mean electrostatic potential, HSE06's valence-band top lies 0.20 eV below r²SCAN+rVV10's, and its conduction-band bottom 0.21 eV above r²SCAN+rVV10's, whose gap is 1.28 eV with the supercell's settings. Unless it is said below, a deep level stays put while those edges move, so its depth changes by that edge's shift.", "No positive state was found to be stable in the gap (though the crossing (+1/0) lies only 0.35 eV inside the valence band).", "At a charge of −1, it has 3 Ge at 1.94 Å, where S had 3 Ge at 2.43 Å, and lies 0.4 Å off the site. At a charge of 0, with one unpaired electron and 35% of the atoms' spin on one Ge and one N, it has 3 Ge at 1.90 to 1.95 Å, where S had 3 Ge at 2.43 Å, and lies 0.5 Å off the site.", "These energies put the crystal 20 meV per atom above its competing phases of other formulas, which is within the functional's error, so it is taken as level with them, which narrows the chemical potentials' range or fixes them.", "At a charge of 0 the defect can capture an electron from the conduction-band bottom, which frees 1.42 eV. The atoms then move, by 1.7 amu^½ Å in mass-weighted distance, and give 0.21 eV to phonons, so the emission peaks at 1.22 eV. Of that relaxation, 0.07 eV is the correction for the cell's size, mostly for the ions' polarisation beyond it. The motion and its forces are only those within the cell. By the forces that set off that motion, the phonons' mean energy is 37 meV, and so the Huang–Rhys factor is 5.7. That makes the band 0.21 eV wide at half its height in the cold, and 0.26 eV at 300 K. The two states' parabolas cross 1.8 eV up, which is the classical barrier to capture without light. Any error in HSE06's gap passes into these energies. Stiff modes rule the phonons' mean energy, so the Huang–Rhys factor is a lower bound. In our tests in GaN, this method's emission peaks were 0.15 to 0.9 eV too low.", "At a charge of +1, where it isn't stable, the last carriers may be the band's own, which only so small a cell holds near the defect. Only the nearest neighbours are listed, so longer bonds may be left out."]}, "run_times": {"this_property": ["Our DFT code, r²SCAN single point, 2 runs (8 atoms): 4 s (60 k-points) and 7 s (240 k-points) on 4 vCPUs (AMD EPYC).", "Our DFT code, r²SCAN single point with band energies, 3 runs (8 atoms): from 4 s (60 k-points, bands at 14 k-points) to 10 s (60 k-points, bands at 100 k-points) on 4 vCPUs (AMD EPYC), summing to 21 s.", "Our DFT code, HSE06 single point with band energies (8 atoms, 96 k-points, bands at 3 k-points): 56 s on 16 vCPUs (AMD EPYC).", "Our DFT code, r²SCAN DFPT Γ-point phonons, permittivity and Born charges with their ground state (8 atoms, 120 k-points, 576-point k-mesh for the density and further k-points of its own for the field's response): 55 s on 16 vCPUs (AMD EPYC).", "pydefect, finite-size charge corrections, 13 runs: 2 to 3 s each on 4 vCPUs (AMD EPYC), summing to 27 s.", "Its runs, timed or not, include those on the perfect crystal, and any on an element, but not those behind its hull of competing phases."]}}